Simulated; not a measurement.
{"formula": "Na2TlNpBr6", "space_group": "R3", "property": "effective masses", "method": {"name": "r²SCAN+rVV10 without spin–orbit coupling or phonons, as the bare bands' conductivity masses, averaged over each edge's carriers at 300 K", "program": "The DFT code and BoltzTraP2 26.3.1"}, "notes": ["A carrier's mass is the harmonic mean over directions.", "The distance to the next band is the least at one k-point, among the states within 0.1 eV of the edge.", "A density-of-states mass is that of one band with both spins which would hold as many carriers.", "The moments are held in their order, which a real crystal may have lost at 300 K. Another order, even of nearly the same energy, can halve or double a heavy mass.", "Values are capped at 50 mₑ. A heavier mass is only rough, and the interpolation's noise can make it far too light.", "In reality an actinide's 5f bands are much changed by spin–orbit coupling and by correlation, which are left out, so the figures for any edge that is made of them are only a rough guide.", "Coordinates of k are in the reciprocal axes of the conventional cell.", "The remaining notes are on the crystal's structure and ground state.", "A partly filled 5f shell has several states in r²SCAN, and a calculation can end in one that is up to 0.1 eV per atom above the lowest, with another gap and another ranking of the magnetic orders.", "The ground state's moments on neptunium are the spins alone, without the orbital moments that spin–orbit coupling brings. The real moments on neptunium, and their order, may be quite different, or they may vanish.", "r²SCAN puts the filled 5f levels of neptunium too high and the empty ones too low, so the real gap may be much wider than r²SCAN's, as it was by 1.5 to 2 eV in our tests of three dioxides.", "r²SCAN+rVV10 can choose the wrong magnetic order, or give one to a crystal that really has none."], "caution": "Some of these results are doubtful; see the notes after them.", "values": {"electron_mass_mₑ": "over 50", "electron_masses_by_direction_mₑ": {"in the ab plane": "over 50", "along c": "over 50"}, "electron_density_of_states_mass_mₑ": 17, "effective_density_of_conduction_states_at_300_K_per_cm3": 1.8e+21, "conduction_bottom_at": "zone-boundary point k = (0, 0, 1.5)", "distance_to_the_next_conduction_band_of_its_spin_eV": 0.1, "distance_to_the_conduction_bottom_of_the_other_spin_eV": 0.77, "hole_mass_mₑ": "over 50", "hole_masses_by_direction_mₑ": {"in the ab plane": "over 50", "along c": "over 50"}, "hole_density_of_states_mass_mₑ": 14, "effective_density_of_valence_states_at_300_K_per_cm3": 1.3e+21, "valence_top_at": "Γ", "distance_to_the_next_valence_band_of_its_spin_eV": 0.09, "distance_to_the_valence_top_of_the_other_spin_eV": 1.38}, "structure": {"cell": {"a": 7.488, "c": 20.487}, "sites": [["Na", "3a", 0, 0, 0], ["Na", "3a", 0, 0, 0.4857], ["Tl", "3a", 0, 0, 0.1995], ["Np", "3a", 0, 0, 0.6788], ["Br", "9b", -0.0063, 0.3381, 0.417], ["Br", "9b", 0.0138, 0.6037, 0.2522]], "relaxed_in": "r²SCAN+rVV10", "starting_structure": "a calculated one from the Alexandria database"}, "ground_state": {"method": "r²SCAN+rVV10", "program": "dft", "energy_above_hull_meV_per_atom": 60, "magnetic_order": "ferromagnetic", "kind_of_order_is_decided_in_this_method": false}, "notes_on_the_results": {"notes": ["Electrons, whose edge lies at the zone-boundary point k = (0, 0, 1.5): 640 mₑ in the ab plane and 310 along c, with a harmonic mean of 470. Their density-of-states mass, that of one band with both spins which would hold as many carriers as all their valleys do, is 17.1 mₑ. At the edge's own wavevector, the next band of its spin lies 0.12 eV higher. Among the states within 0.1 eV of the edge, that vertical distance falls to about 0.10 eV. The other spin's edge lies about 0.77 eV higher.", "Holes, whose edge lies at Γ: 130 mₑ in the ab plane and 56 along c, with a harmonic mean of 89. Their density-of-states mass, that of one band with both spins which would hold as many carriers as all their valleys do, is 13.6 mₑ. At the edge's own wavevector, the next band of its spin lies 0.14 eV lower. Among the states within 0.1 eV of the edge, that vertical distance falls to about 0.09 eV. The other spin's edge lies about 1.38 eV lower.", "The gap of these bands, 1.92 eV, is well under HSE06's, 3.78, so their edges may be other states than the real ones, or have other shapes.", "The remaining notes are on the crystal's structure and ground state.", "The magnetic order is undecided, since the lowest states are too close to rank with confidence. The spins lie 7.5 Å or more apart and hardly couple, so they would be paramagnetic at all but the lowest temperatures."], "on_the_method": {"known_error": "We have no test on magnets or on bands as narrow as its electrons' and holes', whose masses depend strongly on the functional, and whose real carriers often hop as small polarons."}}, "run_times": {"this_property": ["r²SCAN+rVV10 single point with band energies, 4 runs (10 atoms, 128 k-points, spin-polarised): from 75 s (bands at 40 k-points) to 3.8 min (bands at 320 k-points) on 16 vCPUs (Intel Xeon), summing to 8.8 min.", "BoltzTraP2, band interpolation and Boltzmann transport (10 atoms, 7 bands, 35 irreducible k-points): 3 s on 4 vCPUs (AMD EPYC).", "Together these used 2.3 vCPU-hours."]}}